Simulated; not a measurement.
{"formula": "KLuSe2", "space_group": "R-3m", "property": "Bader charges", "method": {"name": "r²SCAN+rVV10, with Bader's analysis of the density", "program": "our DFT code", "known_error": "In our tests on over 100 crystals, our DFT code's and VASP's mean charges of an element differed by 0.01 e in the median, and by about 0.3 e at most, in perchlorates, where our DFT code's match a calculation with all the electrons."}, "notes": ["A Bader charge is not an oxidation state: in a salt it's usually smaller, and in an alloy it also counts how the atoms share the space.", "Our own script averages the atoms' charges, and gives any maximum of the density on a bond between two like atoms of a non-metal or metalloid to those atoms.", "The remaining notes are on the crystal's structure and ground state.", "The gap in r²SCAN+rVV10 is typically 20 to 30% too narrow, by our tests."], "values": {"mean_charges_e": {"K": 0.79, "Lu": 1.93, "Se": -1.36}, "mean_basin_volumes_Å3": {"K": 20.9, "Lu": 14.6, "Se": 36.9}}, "structure": {"cell": {"a": 4.091, "c": 22.634}, "sites": [["K", "3a", 0, 0, 0], ["Lu", "3b", 0, 0, 0.5], ["Se", "6c", 0, 0, 0.2347]], "relaxed_in": "r²SCAN+rVV10", "starting_structure": "a calculated one, made by putting other elements into a structure from the Materials Project or the Crystallography Open Database and relaxing it with the learned potential PET-OMat"}, "ground_state": {"method": "r²SCAN+rVV10", "program": "our DFT code", "energy_above_hull_meV_per_atom": 0, "magnetic_order": "none"}, "run_times": {"this_property": ["Our DFT code, r²SCAN+rVV10 single point with Bader charges (4 atoms, 392 k-points): 24 s on 4 vCPUs (Intel Xeon)."]}}